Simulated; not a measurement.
{"formula": "Fr2NaCeBr6", "space_group": "Fm-3m", "property": "magnetic ordering temperature, exchange couplings and magnons", "method": {"name": "r²SCAN+U (U = 1 eV on Ce) fit to collinear orders' energies, with a classical Monte Carlo", "program": "The DFT code and UppASD 6.0.2", "known_error": "Our tests had too few crystals with such spins to give its error."}, "notes": ["These values belong to the calculated collinear order, which may well not be the real one, and another order would have others.", "The couplings are from the energies of collinear orders, with the relaxed crystal held. 8 runs were made, in cells of up to 40 atoms. The k-meshes have 9 to 18 points.", "The remaining notes are on the crystal's structure and ground state.", "Nearly all the compounds of Fr from which the hull is built are copies of like elements' compounds, so a missing competing phase is likelier than usual.", "In our tests on UO₂, CeO₂ and CeF₃, the gap in r²SCAN+U was about 1 to 3 eV too narrow (against the measured gaps in Chen and Kaltsoyannis, J. Phys. Chem. C 126, 11426, 2022; Lukens et al., Chemical Science, 2023; and Itoh et al., Journal of Luminescence, 2009).", "r²SCAN+U can choose the wrong magnetic order, or give one to a crystal that really has none."], "caution": "Some of these results are doubtful; see the notes after them.", "structure": {"cell": {"a": 11.59}, "sites": [["Fr", "8c", 0.25, 0.25, 0.25], ["Na", "4a", 0, 0, 0], ["Ce", "4b", 0.5, 0.5, 0.5], ["Br", "24e", 0.2501, 0, 0]], "relaxed_in": "r²SCAN+U (U = 1 eV on Ce)", "starting_structure": "a guess, made by putting other elements into another crystal's structure, with its cell estimated from like compounds, by learned potentials and a fit to DFT's volumes"}, "values": {"curie_temperature_K": null}, "ground_state": {"method": "r²SCAN+U", "program": "dft", "energy_above_hull_meV_per_atom": 0, "magnetic_order": "ferromagnetic", "kind_of_order_is_decided_in_this_method": false}, "notes_on_the_results": {"notes": ["Because of the f moments of Ce, none of the figures below is given as a value.", "They are fitted to E = −Σ J e·e over pairs of unit vectors, so a positive J favours parallel spins. There is 1 coupling, out to 8.2 Å, which takes in those of longer bonds. The fit misses the energies by 0.00 meV per spin, where those energies span 0.03 meV per spin. The spins are Ce 1.0 μB, by the orders' net moments. Spin–orbit coupling is left out, and the functional describes the f moments of Ce badly, so what follows may be far from the truth.", "No coupling reaches 0.01 meV, so its spins are as good as free, and there are no values.", "The remaining notes are on the crystal's structure and ground state.", "The magnetic order is undecided, since the lowest states are too close to rank with confidence. The spins lie 8.2 Å or more apart and hardly couple, so they would be paramagnetic at all but the lowest temperatures."]}, "run_times": {"this_property": ["r²SCAN+U single point, 4 runs (20 atoms, spin-polarised): from 59 s to 97 s (both of those: 18 k-points) on 4 vCPUs (Intel Xeon), summing to 5.3 min.", "r²SCAN+U single point, 4 runs (40 atoms, 9 k-points, spin-polarised): 36 s to 2.0 min each on 16 vCPUs, summing to 4.4 min.", "Together these used 92 vCPU-minutes."]}}